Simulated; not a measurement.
{"property": "core-level binding energies and their shifts (XPS)", "surface": "Ge(100)-(2×1), with one OH and one H on each dimer, and every OH on the same side of the row", "species": "What this step leaves on the surface.", "step": "First ligand exchange, on Ge(100)-(2×1), with one OH and one H on each dimer, and every OH on the same side of the row: Sn(NMe₂)₄ binds at O–H and loses NMe₂ as HNMe₂", "equation": "O–H* + Sn(NMe₂)₄ → O–Sn(NMe₂)₃* + HNMe₂", "notation": "A star marks what is bound to the surface. NMe₂ is dimethylamido.", "molecules": ["Sn(NMe₂)₄, tetrakis(dimethylamido)tin (TDMASn)", "HNMe₂, dimethylamine"], "structure_from": "r²SCAN+rVV10 in our DFT code relaxed it, after a search with a learned potential. In that functional the step's energy is -1.21 eV, where a negative one is downhill. That doesn't show that the step occurs, and the product may have lower forms.", "series": ["Core levels after a step on several surfaces: Sn(NMe₂)₄ binds at X–H and loses NMe₂ as HNMe₂, changing the surface", "Core levels after a step on Ge(100)-(2×1), with one OH and one H on each dimer, and every OH on the same side of the row: M(NMe₂)₄ binds at O–H and loses NMe₂ as HNMe₂, changing the central atom M"], "slab": "The slab was cut from the bulk crystal, with 7 atomic layers and an H-capped back. The lowest 2 layers and their H are held. The best arrangements from annealing with the learned potential PET-MAD-S were at most 0.01 eV lower in DFT. Here its cell has 56 Ge, 4 O, 41 H, Sn, 6 C and 3 N in all, on 1.28 nm², which makes 0.78 of the added species per nm².", "definition": "A binding energy is the energy that takes one electron out of that atom's core shell, with the other electrons relaxed and the nuclei held, as in the main line of an X-ray photoelectron spectrum (XPS). It counts from the clean face's vacuum level, with the substrate's own lines held where they are on the clean face, as spectra are aligned in practice. A measured spectrum counts from the sample's Fermi level, and so lies several eV lower, so it's the distances between the lines here, the substrate's included, that compare with one. A shift is this line less the other, so that a positive one is a higher binding energy. Its initial-state part is the change in the depth of the shell's Kohn–Sham level without a hole, and its final-state part is the rest, which is negative where the hole is better screened. Satellites, multiplets and vibrations are left out.", "method": "Plane-wave PAW DFT in VASP 6.6.1, in r²SCAN, HSE06 and PBEsol, all on that one structure, with a cutoff of 450 eV, real-space projectors, Gaussian smearing of 0.05 eV, a shifted 2×2 mesh, and the Coulomb kernel cut off across the vacuum. The PAW files are Ge_d, O, H, Sn_d, C and N_GW. Each energy is the difference of two self-consistent total energies, with and without the hole (ΔSCF). The hole is spherical and has no spin, and the rest of the core is frozen. The runs have no spin. The electron leaves the slab. Our own classical correction turns the thin slab, with a hole in every cell, into a thick solid with one hole. It treats the hole as a charge in a layered dielectric (after Komsa and Pasquarello, Phys. Rev. Lett. 110, 095505, 2013), whose permittivity is the slab's own answer to a field in r²SCAN. With a hole the bands' fillings are held, with few or no empty bands, so VASP's warnings of too few bands and of their order are expected. The energy is minimised until a step gains under 3 meV, or for at most 16 steps (twice, if those still gain over 30), in PBEsol from the ground state's orbitals, and then in each other functional from the last one's. That aims at the state which grows out of the ground state, though where the hole pulls an empty level down, electrons can drift into it. Ge's 3d shell is in the valence, so a hole in its 3p shell stands in for one in 3d. HSE06 took one point of that mesh, plus r²SCAN's change from there to the whole mesh. Charges are Bader's, from critic2, and count the hole's own. They're only a rough guide to a shift, since a hole makes its atom's basin swell, and the border between two atoms of one element moves easily. So a species' gain of Bader electrons overstates what the hole draws from the slab, most of all where its atom is bonded to the surface. A bond here is a distance within about 0.4 Å of the sum of two covalent radii.", "scale": "The calculation gives only differences, so each functional is made to match one measured line of each element, which no shift depends on: Sn 3d5/2 at 484.9 eV from the Fermi level in white tin (as given by the X-Ray Data Booklet), with HSE06 made to match r²SCAN on SnMe4 gas instead; N 1s at 405.52 eV in NH3 gas (as given by Jana and Herbert, 2023); C 1s at 290.84 eV in CH4 gas (as given by Wang and Chong, 2025); O 1s at 539.9 eV in H2O gas (as given by Ozaki et al., 2016); Ge 3d5/2 at 36.85 eV in GeH4 gas (our estimate from the unresolved doublet's 36.9 eV in Perry and Jolly, 1973, on a later calibration). ", "known_errors": "Our lab check was on bare and ended faces of Si, Ge, diamond and SiC, small organic molecules on Si and Ge, and bare III–V faces. r²SCAN missed 31 measured shifts between two lines of one element in one sample by 0.12 eV on average, or 25% of their mean size (HSE06 by 0.12 eV and PBEsol by 0.14 eV), and by 0.6 at most, and had the right sign in 24 of the 25 of 0.2 eV or more. It missed 6 distances between lines of unlike elements by 0.17 eV on average, or 0.06% (HSE06 by 0.16 eV and PBEsol by 0.24 eV), and by 0.3 at most. In a change of those from one species or surface to another it missed by 0.23 eV, or 25% of the changes' mean size. That met our own marks. It had no case like this one, with such a species on this sort of substrate, so these values' errors may be larger. The scale of Sn is set in a metallic crystal, and carries over to other materials less well. On such scales r²SCAN's binding energies of gases were off from measurements by -0.1 to +0.1 eV for Sn, -1.2 to -0.3 eV for Ti, -1.1 to -0.3 eV for Cr, +0.3 to +0.4 eV for Fe and +0.2 to +0.9 eV for Co (at most 0.3%), and no other element was tested. A distance between such a line and another element's has that error too, and shifts between like compounds should be surer. On the molecules by which we chose the PAW files, r²SCAN's shifts differed on average from those of all-electron PySCF, whose whole core relaxes, by 0.03 eV for Sn (1%; 5 molecules; 0.17 eV in the final-state part alone), 0.04 eV for N (1%; 8 molecules; 0.02 eV in the final-state part alone), 0.05 eV for C (1%; 10 molecules; 0.03 eV in the final-state part alone), 0.03 eV for O (2%; 8 molecules; 0.05 eV in the final-state part alone) and 0.04 eV for Ge (1%; 5 molecules; 0.10 eV in the final-state part alone). In tests on a few insulators and semiconductors, a line moved by 0.03 eV on average and 0.16 at most with the holes twice as far apart, at the same coverage (21 holes, in PBEsol); by 0.03 eV on average and 0.10 at most with a thicker slab (9 holes, in PBEsol); by 0.01 eV on average and 0.08 at most with a finer k-mesh (15 holes, in PBEsol); by 0.03 eV on average and 0.13 at most with a cutoff of 600 eV and exact projectors (9 holes, in r²SCAN). No shift of a surface species from a free molecule was checked against measurements, and such a one also has the error of the face's vacuum level. The lines are for this coverage, and include the field of the species in the other cells. In three PBEsol tests outside metals, a quarter of the coverage moved a line by 0.14 to 0.37 eV, or 14 to 27% of the species' change to the vacuum level. A line also depends on its structure: bonds 0.02 Å shorter moved one molecule's Hf 4f by 0.22 eV.", "substrate": {"about": "Its own lines are of a hole on one atom near the clean slab's middle, which is only 6 Å under its outermost atoms, moved by their initial-state shifts to the mean of that element's atoms there.", "binding_energy_eV": {"Ge 3d5/2": {"r²SCAN": 33.84, "HSE06": 33.95, "PBEsol": 33.87}}, "standard_deviation_of_those_atoms'_levels_in_r²SCAN_eV": {"Ge": 0.11}, "electronic_permittivity_in_the_slab's_middle_in_r²SCAN": 13.4, "change_of_the_vacuum_level_from_the_clean_face's_in_r²SCAN_eV": -0.55}, "lines": [{"line": "Sn 3d5/2", "atom": "Sn1", "which_is": "Sn in C6H18N3Sn, bonded to 3 N, and to O of the surface", "atoms_like_it_with_itself": 1, "bond_lengths_ang": {"N": [2.0, 2.01, 2.07], "surface O": [1.96]}, "height_over_the_clean_face's_outermost_heavy_atom_ang": 1.7, "doubt": "Its energy was slow to settle, probably as electrons drifted into a level that the hole pulls down. So every functional's value may include some or all of that transfer, and a measured line may be split, or lie higher. ", "binding_energy_eV": {"r²SCAN": 491.18, "HSE06": 491.31, "PBEsol": 490.99}, "shifts": [{"from": "free Sn(NMe2)4's Sn bonded to 4 N", "eV": {"r²SCAN": -0.3, "HSE06": -0.28, "PBEsol": -0.34}, "initial-state_part_in_r²SCAN_eV": 0.85, "final-state_part_in_r²SCAN_eV": -1.15}], "in_r²SCAN": {"bader_charge_without_and_with_the_hole_e": [2.17, 2.38], "species'_gain_of_bader_electrons_with_the_hole": 0.25, "correction_for_the_hole's_images_already_included_eV": 3.04}}, {"line": "N 1s", "atom": "N2", "which_is": "N in C6H18N3Sn, bonded to 2 C and Sn", "atoms_like_it_with_itself": 3, "bond_lengths_ang": {"C": [1.45, 1.45], "Sn": [2.0]}, "height_over_the_clean_face's_outermost_heavy_atom_ang": 2.4, "binding_energy_eV": {"r²SCAN": 403.06, "HSE06": 403.1, "PBEsol": 403.2}, "shifts": [{"from": "free Sn(NMe2)4's N bonded to 2 C and Sn", "eV": {"r²SCAN": -0.32, "HSE06": -0.34, "PBEsol": -0.35}, "initial-state_part_in_r²SCAN_eV": 0.8, "final-state_part_in_r²SCAN_eV": -1.12}], "in_r²SCAN": {"bader_charge_without_and_with_the_hole_e": [-1.31, -1.19], "species'_gain_of_bader_electrons_with_the_hole": 0.16, "range_of_the_like_atoms'_initial-state_shifts_from_this_one_eV": [-0.14, 0.29], "correction_for_the_hole's_images_already_included_eV": 3.11}}, {"line": "C 1s", "atom": "C3", "which_is": "C in C6H18N3Sn, bonded to 3 H and N", "atoms_like_it_with_itself": 6, "bond_lengths_ang": {"H": [1.09, 1.1, 1.1], "N": [1.45]}, "height_over_the_clean_face's_outermost_heavy_atom_ang": 1.9, "binding_energy_eV": {"r²SCAN": 290.3, "HSE06": 290.33, "PBEsol": 290.24}, "shifts": [{"from": "free Sn(NMe2)4's C bonded to 3 H and N", "eV": {"r²SCAN": -0.66, "HSE06": -0.65, "PBEsol": -0.7}, "initial-state_part_in_r²SCAN_eV": 0.58, "final-state_part_in_r²SCAN_eV": -1.24}], "in_r²SCAN": {"bader_charge_without_and_with_the_hole_e": [0.36, -0.74], "species'_gain_of_bader_electrons_with_the_hole": 0.1, "range_of_the_like_atoms'_initial-state_shifts_from_this_one_eV": [-0.32, 0.21], "correction_for_the_hole's_images_already_included_eV": 3.06}}, {"line": "O 1s", "atom": "O4", "which_is": "surface O bonded to Ge, and to Sn of the species", "atoms_like_it_with_itself": 1, "bond_lengths_ang": {"Ge": [1.77], "species Sn": [1.96]}, "height_over_the_clean_face's_outermost_heavy_atom_ang": 0.0, "binding_energy_eV": {"r²SCAN": 534.91, "HSE06": 534.9, "PBEsol": 534.98}, "in_r²SCAN": {"bader_charge_without_and_with_the_hole_e": [-1.25, -0.77], "correction_for_the_hole's_images_already_included_eV": 2.78}}], "agreement_of_the_functionals": {"shifts_whose_sign_they_agree_on": 3, "shifts_whose_sign_they_disagree_on": 0, "their_mean_span": "0.05 eV, or 12% of the shifts' mean size"}, "clean_face's_top_atoms'_binding_energies_in_r²SCAN_eV": ["O bonded to H and Ge, 0.0 Å deep: 536.06"], "structure": {"about": "In Å, with z along the outward normal. The atoms with lines are numbered, and the rest of the species and the slab's nearest atoms follow.", "cell_ang": [[11.313, 0.0, 0.0], [0.0, 11.313, 0.0], [0.0, 0.0, 26.0]], "atoms": ["Sn1 0.00 0.00 0.00", "N2 1.65 -0.94 0.66", "C3 2.96 -0.58 0.17", "O4 -0.74 -0.34 -1.78", "C 1.56 -2.29 1.17", "H 2.98 0.43 -0.23", "H 3.32 -1.27 -0.61", "H 3.70 -0.62 0.99", "H 2.23 -2.40 2.04", "H 0.55 -2.52 1.49", "H 1.87 -3.04 0.43", "C -2.86 -0.57 0.72", "N -1.50 -0.57 1.22", "C -1.40 -0.25 2.63", "H -3.36 0.41 0.85", "H -2.88 -0.83 -0.34", "H -3.45 -1.32 1.25", "H -1.83 0.74 2.87", "H -0.36 -0.26 2.96", "H -1.95 -0.99 3.22", "C -0.42 2.84 -0.77", "N 0.58 1.98 -0.15", "C 1.08 2.56 1.10", "H -0.81 2.38 -1.68", "H 0.04 3.79 -1.04", "H -1.27 3.06 -0.11", "H 1.81 1.89 1.57", "H 0.28 2.77 1.82", "H 1.58 3.51 0.88", "H 1.91 2.37 -1.19", "Ge -0.07 -0.70 -3.39", "H -0.76 -5.59 -1.91", "H 2.07 -2.86 -1.92", "H 5.02 0.02 -1.94", "O -3.38 -3.00 -1.74", "O 2.63 2.83 -1.71", "H -3.59 2.82 -1.93", "H -4.06 -3.59 -1.40", "Ge -1.94 -1.63 -4.66", "Ge 1.72 -2.47 -3.37", "Ge -1.12 -5.26 -3.37", "Ge 4.59 0.37 -3.38", "Ge 0.91 1.22 -4.57", "Ge 2.84 2.18 -3.36"]}, "run_times": ["the ground state of a slab in VASP, in PBEsol and then r²SCAN, with its answer to a field (111 atoms): 1,919 s on 16 vCPUs (AMD EPYC).", "the ground state of a slab in VASP, in PBEsol and then r²SCAN and then HSE06 (111 atoms): 3,451 s on 16 vCPUs (Intel Xeon).", "a core hole of a slab in VASP, in PBEsol and then r²SCAN, 4 runs (111 atoms): 529 to 1,991 s each on 16 vCPUs (AMD EPYC, Intel Xeon).", "a core hole of a slab in VASP, in PBEsol and then r²SCAN and then HSE06, 4 runs (111 atoms): 2,694 to 3,278 s each on 16 vCPUs (AMD EPYC)."]}